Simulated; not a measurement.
{"formula": "BaSr2In2", "space_group": "P4/mbm", "property": "relaxed structure and formation energy", "method": {"name": "r²SCAN", "program": "dft", "known_error": "On alloys and other crystals with few anions or none in our tests, it missed measured formation enthalpies by 0.05 eV per atom and volumes by 1.5% on average. Its competing phases and elements may have used any of our builds. Put on one zero, their energies agreed within 0.13 meV per atom in nine of ten, but about one magnetic run in fifty ended in another state."}, "notes": ["A learned potential took the relaxation's first steps, and DFT finished it. No distortion of lower symmetry was looked for, except any that an order of spins or orbitals brings, so the crystal may be unstable against one.", "The hull is built from a list of measured and predicted phases of these elements, in the same method. Most of those were relaxed by a learned potential and then loosely by DFT, which in a few left the potential's cell as it was.", "The states at the Fermi level are averaged over about 0.1 eV.", "The formation energy is relative to bcc Ba, fcc Sr (ferromagnetic in r²SCAN, unlike the real metal; the moments lower that metal by about 8 meV per Sr atom) and tetragonal In.", "Our list of phases has no other structure of this formula, so none was compared."], "caution": "Some of these results are doubtful; see the notes after them.", "structure": {"cell": {"a": 9.883, "c": 3.818}, "sites": [["Ba", "2a", 0, 0, 0], ["Sr", "4g", 0.129, 0.629, 0], ["In", "4h", 0.3305, 0.8305, 0.5]], "relaxed_in": "r²SCAN", "before_relaxation": {"source": "a calculated one from the Alexandria database", "space_group": "P4/mbm", "cell": {"a": 9.899, "c": 3.864}, "sites": [["Ba", "2a", 0, 0, 0], ["Sr", "4g", 0.1304, 0.6304, 0], ["In", "4h", 0.3325, 0.8325, 0.5]]}}, "values": {"formation_energy_eV_per_atom": -0.433, "energy_above_hull_meV_per_atom": 57, "cohesive_energy_eV_per_atom": 2.52, "band_gap_eV": 0.0, "states_at_fermi_level_per_eV_per_atom": 0.58, "unenhanced_sommerfeld_coefficient_mJ_per_K2_per_mol_of_atoms": 1.37, "density_g_per_cm3": 4.83, "volume_Å3_per_atom": 37.29, "magnetic_order": "ferromagnetic", "kind_of_order_is_decided_in_this_method": false, "net_moment_μB_per_formula_unit": 0.64, "dimensions_of_bonding": 3, "is_polar": false, "nearest_neighbours_Å": {"Sr–In": 3.4, "Ba–Ba": 3.82}, "neighbours": {"Ba": "2 Ba at 3.82 Å, 4 Sr at 3.88 Å and 8 In at 4.14 Å", "Sr": "6 In (2 at 3.40 and 4 at 3.54 Å), 3 Sr (1 at 3.61 and 2 at 3.82 Å) and 2 Ba at 3.88 Å", "In": "6 Sr (2 at 3.40 and 4 at 3.54 Å), 2 In at 3.82 Å and 4 Ba at 4.14 Å"}, "lowest_mixture_of_other_formulas": [{"formula": "BaIn", "space_group": "Cmcm", "share_of_atoms": 0.4, "formation_energy_eV_per_atom": -0.579, "structure_is_from": "the Materials Project"}, {"formula": "Sr28In11", "space_group": "Imm2", "share_of_atoms": 0.339, "formation_energy_eV_per_atom": -0.388, "structure_is_from": "the Materials Project"}, {"formula": "Sr3In2", "space_group": "C2/c", "share_of_atoms": 0.261, "formation_energy_eV_per_atom": -0.484, "structure_is_by_analogy": true}], "energy_above_that_mixture_meV_per_atom": 57}, "notes_on_the_results": {"notes": ["The magnetic order is undecided, since the lowest states are too close to rank with confidence. DFT often gives a metal weak moments that the real one lacks, so this one's may not be real."]}, "run_times": {"relaxation_and_ground_state": ["The learned potential PET-MAD, first guess at the structure, which DFT may not use (10 atoms): 11 s on 4 vCPUs (Intel Xeon).", "r²SCAN single point, 7 runs (10 atoms): from 9 s (90 k-points, light settings) to 73 s (90 k-points, spin-polarised, light settings) on 4 vCPUs (Intel Xeon), summing to 3.7 min.", "r²SCAN single point, 3 runs (20 atoms, 54 k-points, spin-polarised, light settings): 11 to 17 s each on 16 vCPUs, summing to 43 s.", "r²SCAN relaxation, 5 runs (10 atoms): from 12 s (108 k-points, 5 steps) to 30 s (108 k-points, spin-polarised, 7 steps) on 16 vCPUs (AMD EPYC), summing to 1.7 min.", "r²SCAN single point with band energies (10 atoms, 252 k-points, bands at 90 k-points, spin-polarised): 32 s on 16 vCPUs (Intel Xeon).", "Together these used 62 vCPU-minutes."]}}